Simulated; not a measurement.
{"formula": "MgNiSn", "space_group": "Pnma", "property": "plasma frequency and Fermi velocity", "method": {"name": "r²SCAN", "program": "The DFT code and BoltzTraP2 26.3.1", "known_error": "In our tests on 28 metals, its plasma frequencies missed the measured ones by 13% in the median and were mostly too high, most of all in the magnets Fe and FeSn, at 1.7 and 2.6 times the measured."}, "notes": ["BoltzTraP2 interpolated the bands from 1056 irreducible k-points. The sums over the Fermi surface are at 300 K, without spin–orbit coupling. The plasma frequency is Drude's, unscreened. All electrons are taken to have one mean free path λ, which isn't calculated. Correlations that make electrons heavier are left out."], "structure": {"cell": {"a": 8.437, "b": 4.282, "c": 6.132}, "sites": [["Mg", "4c", 0.1109, 0.25, 0.2125], ["Ni", "4c", 0.3877, 0.25, 0.982], ["Sn", "4c", 0.1487, 0.25, 0.7212]], "relaxed_in": "r²SCAN", "starting_structure": "a calculated one from the Alexandria database"}, "values": {"plasma_frequency_eV": 4.49, "rms_fermi_velocity_1e5_m_per_s": 6.01, "resistivity_times_mean_free_path_1e-16_ohm_m2": 15.4, "lowest_plasma_frequency_eV": 4.36, "highest_plasma_frequency_eV": 4.75, "resistivity_times_mean_free_path_along_best_axis_1e-16_ohm_m2": 13.6, "resistivity_times_mean_free_path_along_worst_axis_1e-16_ohm_m2": 18.3}, "ground_state": {"method": "r²SCAN", "program": "dft", "energy_above_hull_meV_per_atom": 0, "magnetic_order": "none"}, "notes_on_the_results": {"notes": ["The plasma frequency is 4.75 eV along c, 4.36 along a and 4.36 along b, with a root mean square of 4.49. On their own k-mesh, these sums have 0.39 states per eV and atom at the Fermi level.", "The resistivity times λ is 13.6 × 10⁻¹⁶ Ω m² along c, 15.0 along b and 18.3 along a, with a harmonic mean of 15.4."]}, "run_times": {"this_property": ["r²SCAN single point with band energies, 7 runs (12 atoms, 210 k-points): from 12 s (bands at 69 k-points) to 36 s (bands at 1,056 k-points) on 16 vCPUs (AMD EPYC), summing to 2.4 min.", "BoltzTraP2, band interpolation and Boltzmann transport, 4 runs (12 atoms): from 6 s (8 bands, 69 irreducible k-points) to 15 s (10 bands, 1,056 irreducible k-points) on 4 vCPUs (AMD EPYC), summing to 36 s.", "Together these used 40 vCPU-minutes."]}}